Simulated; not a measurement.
{"formula": "BaSm2CuO5", "space_group": "Pnma", "property": "magnetic ground state among collinear orders", "method": {"name": "r²SCAN", "program": "our DFT code", "known_error": "On insulators without a U in our tests, it told rightly whether a magnet has a net moment or is an antiferromagnet in 124 of 135, missed measured ordered moments by 0.4 μB on average, and gave an order to 9 of 22 that really have none. Its competing phases and elements may have used any of our builds. Put on one zero, their energies agreed within 0.13 meV per atom in nine of ten, but about one magnetic run in fifty ended in another state."}, "notes": ["The moments are spins alone, and a site's is that within a sphere whose radius is about 0.4 of its atom's shortest bond.", "A label such as O2 counts that element's sites, in the structure's order.", "Sm is calculated as trivalent, with its 4f electrons held in the core, so their moment and levels are left out. Its PAW file is pslibrary's, regenerated with an added f projector that was set by agreement with VASP.", "Sm's empty 4f level may really lie below the conduction band, and narrow the gap."], "caution": "Some of these results are doubtful; see the notes after them.", "values": {"magnetic_order_without_4f_moments": "antiferromagnetic", "kind_of_order_is_decided_in_this_method": true, "net_moment_without_4f_moments_μB_per_formula_unit": 0.0, "site_moments_without_4f_moments_μB": {"Cu": [0.62, -0.62], "O2": [0.09, -0.09], "O3": [0.09, -0.09]}, "list_of_orders": [{"order": "the ground state's order (spins opposed in half of the Cu–Cu pairs at 5.14 Å, half at 5.85 Å, none at 6.20 Å and all at 7.30 Å)", "energy_meV_per_magnetic_atom": -9.6}, {"order": "spins opposed in half of the Cu–Cu pairs at 5.14 Å, half at 5.85 Å, none at 6.20 Å and none at 7.30 Å", "energy_meV_per_magnetic_atom": -9.6}, {"order": "spins opposed in none of the Cu–Cu pairs at 5.14 Å, all at 5.85 Å, all at 6.20 Å and none at 7.30 Å", "energy_meV_per_magnetic_atom": -9.3}, {"order": "spins opposed in all of the Cu–Cu pairs at 5.14 Å, none at 5.85 Å, all at 6.20 Å and none at 7.30 Å", "energy_meV_per_magnetic_atom": -8.1}, {"order": "parallel spins", "energy_meV_per_magnetic_atom": 0}]}, "structure": {"cell": {"a": 12.366, "b": 5.757, "c": 7.298}, "sites": [["Ba", "4c", 0.0935, 0.25, 0.0679], ["Sm", "4c", 0.2118, 0.25, 0.6123], ["Sm", "4c", 0.4256, 0.25, 0.895], ["Cu", "4c", 0.3391, 0.25, 0.2823], ["O", "4c", 0.4019, 0.25, 0.5751], ["O", "8d", 0.0675, 0.5111, 0.6678], ["O", "8d", 0.2277, 0.0083, 0.349]], "relaxed_in": "r²SCAN", "starting_structure": "a measured one from the Crystallography Open Database"}, "ground_state": {"method": "r²SCAN", "program": "our DFT code", "energy_above_hull_meV_per_atom": 0}, "notes_on_the_results": {"notes": ["By their coarse meshes of k-points, the list's energies can be several meV off.", "Spins are opposed in half of the Cu–Cu pairs at 5.14 Å and in all at 5.76 Å. The spins form alternating (011) layers, 4.5 Å apart.", "This is the lowest state found from 14 collinear starts. The list's distances and energies, per Cu, are from rougher runs with fewer k-points, on the structure relaxed from parallel spins. With the full k-points, and relaxed only where that promised a gain, this state lies 9.7 meV per Cu below parallel spins. Relaxing this order promised next to no gain, so its structure is the one to which the parallel start relaxed. The list leaves out further states, from −5.6 up.", "Without a U, the gap in r²SCAN of a compound with moments on an open d shell can be several times too narrow."]}}